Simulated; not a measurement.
{"formula": "HfCu2P2", "space_group": "P-3m1", "property": "phonon-limited electrical resistivity", "method": {"name": "Harmonic phonons and their coupling to the electrons by linear response in PBEsol, with spin–orbit coupling, and then the Boltzmann equation, whose result our own script scales to the converged plasma energy", "program": "dft", "known_error": "In our tests on 16 heavy metals it gave 0.6 to 1.3 times the measured resistivities, and typically 0.85 times."}, "notes": ["The mesh of phonons stands for a supercell 11 Å wide. The electrons' smearing of 0.4 eV, with which the phonons were calculated, can hide a weak charge-density wave. For the sums over the Fermi surface, the phonons and their coupling were interpolated onto a much denser mesh.", "The resistivity that is given without an axis is the inverse of the conductivity's mean over directions, the mean free path is a mean too, and the plasma energy a root mean square.", "In our tests on 19 superconductors, which were without spin–orbit coupling, λ in PBEsol missed the value inferred from experiment by a factor of 1.4 on average.", "It's in PBEsol since we don't run r²SCAN's linear response with spin–orbit coupling."], "caution": "Some of these results are doubtful; see the notes after them.", "values": {"resistivity_300K_microohm_cm": 20, "resistivity_by_axis_300K_microohm_cm": {"a": 24, "c": 16}, "resistivity_rise_300K_percent_per_K": 0.38, "resistivity_77K_microohm_cm": 2.9, "resistivity_of_8nm_wire_along_best_of_three_axes_300K_microohm_cm": 50, "current_weighted_mean_free_path_300K_nm": 19, "drude_lifetime_300K_fs": 28, "electronic_thermal_conductivity_by_wiedemann_franz_300K_W_per_m_K": 36, "plasma_energy_eV": 2.9, "plasma_energy_by_axis_eV": {"a": 2.7, "c": 3.2}, "root_mean_square_fermi_speed_1e6_m_per_s": 0.63, "states_of_both_spins_at_fermi_level_per_eV_per_atom": 0.12, "electron_phonon_coupling_lambda": 0.14, "transport_electron_phonon_coupling": 0.16, "phonon_energy_below_which_half_of_the_transport_coupling_lies_meV": 16, "phonon_energy_below_which_half_of_the_resistivity_at_77K_lies_meV": 14}, "structure": {"cell": {"a": 3.782, "c": 6.134}, "sites": [["Hf", "1a", 0, 0, 0], ["Cu", "2d", "1/3", "2/3", 0.3646], ["P", "2d", "1/3", "2/3", 0.7527]], "relaxed_in": "r²SCAN", "starting_structure": "a calculated one from the Materials Project"}, "ground_state": {"method": "r²SCAN", "program": "dft", "energy_above_hull_meV_per_atom": 0, "magnetic_order": "none"}, "notes_on_the_results": {"notes": ["The values aren't for the structure given, but for the one to which it relaxes again in PBEsol without spin–orbit coupling, where its volume is 2.3% smaller.", "In μΩ cm, the resistivity is 1207 times the transport coupling, λ_tr, over the square of the plasma energy in eV, times 0.93 for how fully 300 K excites the phonons, and times 0.98 for the rest: the current favours the states that scatter least, and the bands change within kT of the Fermi level. The rise with temperature and the value at 77 K are by Ziman's formula, which at 77 K lay 10 to 80% above the full Boltzmann equation in our tests.", "The wire is a square one along c, the best of three directions at right angles, whose walls scatter every electron diffusely. Wires in other directions may differ: in our two tests on cubic metals, they gave up to 7% more in NiAl, and about twice as much in ReO₃.", "The mean free path isn't scaled to the converged plasma energy, and its convergence with the mesh for the Fermi surface wasn't checked. With an eighth of the points on the mesh for the Fermi surface, the resistivity comes out 4% lower, and changes by up to 4% along single directions, and the wire's differs by 1%. The full mesh's density of states is within 3% of the converged one. The phonons' own mesh wasn't refined. At q = (0.5, 0, 0) and q = (0.5, 0, 0.5) in the reciprocal axes of the cell that is given, where a distortion would double the primitive cell, the phonons are merely interpolated, so an instability there could be missed."]}, "run_times": {"this_property": ["PBEsol single point, 2 runs (5 atoms): 3 s (144 k-points) and 8 s (1,352 k-points) on 4 vCPUs.", "PBEsol relaxation (5 atoms, 600 k-points, 6 steps): 10 s on 4 vCPUs (AMD EPYC).", "PBEsol+SOC DFPT electron–phonon coupling with its ground state, Boltzmann resistivity and Eliashberg equations (5 atoms, 486 k-points, 18-point q-mesh, 9,216-point fine k- and q-mesh): 34 min on 60 vCPUs (Intel Xeon).", "Together these used 34 vCPU-hours."]}}